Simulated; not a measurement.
{"material": "HfSSe (Se–Hf–S from the bottom) on HfS₂, antiparallel", "series": ["One layer on HfS₂, antiparallel, on a common lattice: the upper layer changes", "HfSSe (Se–Hf–S from the bottom) on one layer, antiparallel, on a common lattice: the lower layer changes"], "method": "Plane-wave PAW DFT in VASP, with static nuclei and a dipole correction, for a free-standing stack. It's relaxed in r²SCAN+rVV10 at 380 eV and 12×12 k-points, and again in each of rev-vdW-DF2, optB86b-vdW and LDA, on that method's own lattice. The layers are strained to one lattice, at which their tensions cancel, so there is no moiré. HSE06-D3(BJ) gives single points on the r²SCAN+rVV10 structures, at 350 eV and 9×9 k-points. The RPA is a single point on PBEsol's orbitals at the r²SCAN+rVV10 structures, at 350 eV and 6×6 k-points in a cell 21 Å high, extrapolated from a response of up to 150 eV, without its long-wave term. Levels are generalised Kohn–Sham ones, on the mesh and the lines of symmetry, or for HSE06 on its mesh and at the main method's edges and valleys. Spin–orbit coupling is left out unless it's named, and starts with spin were tried in r²SCAN+rVV10. Each layer's type of structure is assumed, and it may never have been made in that form. The whole upper layer is shifted along the cell's long diagonal, and at each shift only its mean place in the plane is held. Each stacking keeps its symmetry, which in the hollows is threefold. Barriers and stresses are read from a Fourier series through those energies and slopes. Real bilayers switch by moving their walls, so the barrier gives no coercive field. The FFT grids are set by hand, so that compared runs share them, and VASP warns wherever one is under its accurate size.", "definitions": "In the eclipsed stacking the facing anions lie over each other, and the hollow ones are a third and two thirds of the cell's long diagonal from it. A stacking's letters are its planes' sites from the bottom, with capitals for the anions and a space between layers. Two layers are parallel if the sites run the same way from the first plane of each to its second. The binding energy is against the layers alone on the same lattice, per area of one interface, and a spacing is between the facing planes of atoms. The potential's step is the electrostatic potential in the vacuum above less that below, and so is positive where the dipole points up. An electron's vacuum level is that much higher below than above. The polarisation is the dipole per area, which is ε₀ times the step. The moved electrons are those that cross the middle of a gap as the layers are put together.", "known_errors": ["Against measurements, r²SCAN+rVV10's mean absolute error, as a share of their mean, is 16% for the steps of BN's and four dichalcogenides' parallel stacks of 2 to 6 layers (chiefly Wang et al., arXiv:2108.07659, and Cao et al., arXiv:2407.20303; 14 values, mostly too low; 18% in changes between like cases, with 13 of 16 the right way; mark met); 2.8% for a BN bilayer's steps up to 1.7 GPa (arXiv:2609.30491; 5 values, mostly too high; 13% in changes between like cases, with 10 of 10 the right way; mark met); 6% for the splittings at K between the layers of WSe₂ (2 values; 36% in changes between like cases, with 1 of 1 the right way; mark met); 7% for bilayers' shear modes (10 values, mostly too low; 29% in changes between like cases, with 4 of 4 the right way; mark met); 6% for their breathing modes (7 values, mostly too low; 48% in changes between like cases, with 5 of 5 the right way; mark met); 51% for a shear wall's width in WS₂ (Weston et al., arXiv:1911.12664, who don't define it; 1 value, too high; mark missed); 0.3% for hexagonal layers' lattice constants, against their bulk crystals' (11 values, mostly too high; 2.2% in changes between like cases, with 53 of 53 the right way; mark met); 1.6% for the distances between layers' middles, against their bulk crystals' (13 values, mostly too high; 3.4% in changes between like cases, with 67 of 67 the right way; mark met). The marks are our own, and were set beforehand.", "Barriers and binding energies weren't checked against measurements. In an early sample of these bilayers, the bridge's energy differs from the RPA's by 6% (40 cases, and 30% at worst) in r²SCAN+rVV10, and by 77% (40 cases, mostly above, and 124% at worst) in HSE06-D3(BJ). Neither the RPA nor HSE06-D3(BJ) has its own spacings, on which that energy depends steeply.", "The LDA has no long-range dispersion. Its binding energies in an early sample of bilayers differ from r²SCAN+rVV10's by 34% (144 cases, mostly below, and 50% at worst).", "In an early sample, Quantum ESPRESSO differs from VASP by 7% (47 cases, mostly below, and at worst −9.9 against +1.9 mV) in the step, and 11% (56 cases, mostly below, and 18% at worst) in the bridge's energy. Each such percentage is the sum of the differences' sizes over the sum of the values'. A later case can differ by more than the sample's worst.", "A Janus layer's own step differs between the codes through Quantum ESPRESSO's potentials, which were made for PBE. In one MoSSe layer its step is 11% under VASP's with PseudoDojo's and 5% over with SG15's, while harder potentials move VASP's by under 2%.", "Band edges and gaps weren't checked against measurements. These methods' gaps, HSE06's included, are usually under a free layer's quasiparticle gap."], "layers_from_the_bottom": [{"layer": "HfS₂", "structure": "octahedral (T)", "r²SCAN+rVV10": {"own_lattice_constant_A": 3.627, "strain_percent": 0.8, "size_of_its_own_step_V": 0.0}}, {"layer": "HfSSe (Se–Hf–S from the bottom)", "structure": "octahedral (T)", "r²SCAN+rVV10": {"own_lattice_constant_A": 3.687, "strain_percent": -0.83, "size_of_its_own_step_V": 0.04}}], "symmetry": "The two hollow stackings aren't related by symmetry, so they can differ in energy, and their dipoles needn't be opposite.", "lattice_constant_A": {"r²SCAN+rVV10": 3.656, "rev-vdW-DF2": 3.645, "optB86b-vdW": 3.64, "LDA": 3.591}, "binding_energy_in_the_lower_hollow_meV_per_A2": {"r²SCAN+rVV10": 16.49, "LDA": 11.3}, "stackings": {"first hollow": {"sites": "AbC AcB", "spacing_A": {"r²SCAN+rVV10": 3.147, "rev-vdW-DF2": 3.069, "optB86b-vdW": 3.076, "LDA": 2.934}, "potential's_step_mV": {"r²SCAN+rVV10": 76.9, "rev-vdW-DF2": 59.7, "optB86b-vdW": 52.3, "LDA": 116.3, "HSE06-D3(BJ)": 57.7}, "upward_force_left_on_the_upper_layer_eV_per_A_per_cell": {"HSE06-D3(BJ)": -0.109}, "electrons_moved_up_1e12_per_cm2": {"r²SCAN+rVV10": [-1.16]}, "shear_mode_of_rigid_layers_per_cm": {"r²SCAN+rVV10": 13.2, "rev-vdW-DF2": 13.3, "optB86b-vdW": 13.3, "LDA": 13.5}, "breathing_mode_of_rigid_layers_per_cm": {"r²SCAN+rVV10": 29.6, "rev-vdW-DF2": 30.5, "optB86b-vdW": 30.2, "LDA": 32.3}, "gap_eV": {"r²SCAN+rVV10": 1.028, "rev-vdW-DF2": 0.58, "rev-vdW-DF2 with spin–orbit coupling": 0.43, "optB86b-vdW": 0.57, "LDA": 0.388, "HSE06": 1.411}, "valence_and_conduction_edges_against_the_vacuum_above_eV": {"r²SCAN+rVV10": [-6.036, -5.008], "rev-vdW-DF2": [-5.83, -5.251], "rev-vdW-DF2 with spin–orbit coupling": [-5.694, -5.264], "optB86b-vdW": [-5.79, -5.22], "LDA": [-5.708, -5.32], "HSE06": [-6.257, -4.846]}, "their_places": {"r²SCAN+rVV10": ["Γ, with 0% and 100% on the layers from the bottom", "M, with 4% and 96% on the layers from the bottom"], "rev-vdW-DF2 with spin–orbit coupling": ["Γ, with 0% and 100% on the layers from the bottom", "M, with 98% and 2% on the layers from the bottom"], "HSE06": ["Γ, with 0% and 100% on the layers from the bottom", "M, with 29% and 71% on the layers from the bottom"]}}, "second hollow": {"sites": "AbC BaC", "energy_over_the_first_hollow_meV_per_cell": {"r²SCAN+rVV10": 2.28, "optB86b-vdW": 3.13, "LDA": 4.55, "HSE06-D3(BJ)": 2.13, "RPA@PBEsol": 6.39}, "spacing_A": {"r²SCAN+rVV10": 3.155, "rev-vdW-DF2": 3.078, "optB86b-vdW": 3.085, "LDA": 2.942}, "potential's_step_mV": {"r²SCAN+rVV10": -17.8, "rev-vdW-DF2": -66.9, "optB86b-vdW": -71.7, "LDA": -63.3, "HSE06-D3(BJ)": -19.7}, "upward_force_left_on_the_upper_layer_eV_per_A_per_cell": {"HSE06-D3(BJ)": -0.11}, "electrons_moved_up_1e12_per_cm2": {"r²SCAN+rVV10": [0.99]}, "shear_mode_of_rigid_layers_per_cm": {"r²SCAN+rVV10": 12.7, "rev-vdW-DF2": 12.7, "optB86b-vdW": 12.7, "LDA": 12.7}, "breathing_mode_of_rigid_layers_per_cm": {"r²SCAN+rVV10": 29.1, "rev-vdW-DF2": 29.7, "optB86b-vdW": 29.5, "LDA": 31.1}, "gap_eV": {"r²SCAN+rVV10": 0.954, "rev-vdW-DF2": 0.473, "optB86b-vdW": 0.465, "LDA": 0.263, "HSE06": 1.354}, "valence_and_conduction_edges_against_the_vacuum_above_eV": {"r²SCAN+rVV10": [-6.051, -5.097], "rev-vdW-DF2": [-5.85, -5.376], "optB86b-vdW": [-5.809, -5.344], "LDA": [-5.737, -5.475], "HSE06": [-6.272, -4.918]}, "their_places": {"r²SCAN+rVV10": ["Γ, with 0% and 100% on the layers from the bottom", "M, with 96% and 4% on the layers from the bottom"], "rev-vdW-DF2 with spin–orbit coupling": ["Γ, with 0% and 100% on the layers from the bottom", "M, with 98% and 2% on the layers from the bottom"], "HSE06": ["Γ, with 0% and 100% on the layers from the bottom", "M, with 90% and 10% on the layers from the bottom"]}}, "bridge": {"sites": "midway between the hollows", "energy_over_the_first_hollow_meV_per_cell": {"r²SCAN+rVV10": 13.25, "LDA": 13.69, "HSE06-D3(BJ)": 20.54, "RPA@PBEsol": 15.47}, "spacing_A": {"r²SCAN+rVV10": 3.238, "LDA": 3.025}, "potential's_step_mV": {"r²SCAN+rVV10": 34.5, "LDA": 43.4, "HSE06-D3(BJ)": 21.3}, "upward_force_left_on_the_upper_layer_eV_per_A_per_cell": {"HSE06-D3(BJ)": -0.108}}, "eclipsed": {"sites": "AbC CbA", "energy_over_the_first_hollow_meV_per_cell": {"r²SCAN+rVV10": 64.75, "optB86b-vdW": 64.46, "LDA": 55.56, "HSE06-D3(BJ)": 103.95}, "spacing_A": {"r²SCAN+rVV10": 3.668, "rev-vdW-DF2": 3.565, "optB86b-vdW": 3.566, "LDA": 3.453}, "potential's_step_mV": {"r²SCAN+rVV10": 55.1, "rev-vdW-DF2": 45.9, "optB86b-vdW": 38.2, "LDA": 101.5, "HSE06-D3(BJ)": 34.2}, "upward_force_left_on_the_upper_layer_eV_per_A_per_cell": {"HSE06-D3(BJ)": -0.098}}}, "sliding_between_the_hollows": {"change_in_the_step_from_the_first_to_the_second_mV": {"r²SCAN+rVV10": -94.8, "rev-vdW-DF2": -126.6, "optB86b-vdW": -124.0, "LDA": -179.6, "HSE06-D3(BJ)": -77.4}, "half_the_change_in_polarisation_pC_per_m": {"r²SCAN+rVV10": 0.42, "rev-vdW-DF2": 0.56, "optB86b-vdW": 0.549, "LDA": 0.795, "HSE06-D3(BJ)": 0.343}, "methods_agree_on_that_change's_sign": "yes", "methods_agree_on_the_lower_hollow": "yes", "barrier_from_the_lower_hollow_meV_per_cell": {"r²SCAN+rVV10": 13.28, "LDA": 13.83}, "barrier_from_the_lower_hollow_meV_per_A2": {"r²SCAN+rVV10": 1.147, "LDA": 1.238}, "barrier_from_the_higher_hollow_meV_per_cell": {"r²SCAN+rVV10": 11.0, "LDA": 9.27}, "largest_shear_stress_out_of_the_lower_hollow_MPa": {"r²SCAN+rVV10": 264.0, "optB86b-vdW": 272.0, "LDA": 281.0}}, "r²SCAN+rVV10_along_the_long_diagonal": {"shift_from_the_eclipsed_stacking_A": [0.0, 1.055, 2.111, 2.638, 3.166, 3.694, 4.222, 5.277], "energy_meV_per_cell": [64.75, 39.2, 0.0, 7.21, 13.25, 8.76, 2.28, 39.69], "spacing_A": [3.668, 3.438, 3.147, 3.196, 3.238, 3.202, 3.155, 3.442], "potential's_step_mV": [55.1, 59.1, 76.9, 64.6, 34.5, -0.1, -17.8, 37.4]}, "r²SCAN+rVV10_structure_in_the_first_hollow": {"cell_A": [[3.1662, -1.828, 0.0], [3.1662, 1.828, 0.0], [0.0, 0.0, 24.0]], "fractional_positions": {"S": "0.0000 0.0000 0.3121; 0.6667 0.6667 0.4309; 0.3333 0.3333 0.6879", "Hf": "0.3333 0.3333 0.3715; 0.6667 0.6667 0.6295", "Se": "0.0000 0.0000 0.5620"}}, "run_times": ["r²SCAN+rVV10 relaxation in VASP, 13 runs (3 to 6 atoms): 47 to 412 s each on 8 vCPUs (AMD EPYC, Intel Xeon).", "r²SCAN+rVV10 relaxation in VASP, 8 runs (3 to 6 atoms): 103 to 639 s each on 16 vCPUs (AMD EPYC).", "r²SCAN+rVV10 single point and bands in VASP, 2 runs (6 atoms): 118 to 163 s each on 16 vCPUs (AMD EPYC, Intel Xeon).", "r²SCAN+rVV10 single points in VASP, 3 runs (6 atoms): 156 to 790 s each on 8 vCPUs (AMD EPYC).", "rev-vdW-DF2 relaxation in VASP, 18 runs (3 to 6 atoms): 34 to 781 s each on 8 vCPUs (AMD EPYC, Intel Xeon).", "rev-vdW-DF2 single point and bands in VASP, 2 runs (6 atoms): 126 to 138 s each on 8 vCPUs (AMD EPYC).", "rev-vdW-DF2 single point and bands with spin–orbit coupling in VASP, 2 runs (6 atoms): 218 to 327 s each on 16 vCPUs (AMD EPYC).", "rev-vdW-DF2 single points in VASP, 2 runs (6 atoms): 233 to 302 s each on 8 vCPUs (AMD EPYC, Intel Xeon).", "optB86b-vdW relaxation in VASP, 18 runs (3 to 6 atoms): 30 to 547 s each on 8 vCPUs (AMD EPYC, Intel Xeon).", "optB86b-vdW single point and bands in VASP, 2 runs (6 atoms): 126 to 133 s each on 8 vCPUs (AMD EPYC).", "optB86b-vdW single points in VASP, 2 runs (6 atoms): 370 to 395 s each on 8 vCPUs (AMD EPYC).", "LDA relaxation in VASP, 18 runs (3 to 6 atoms): 18 to 857 s each on 8 vCPUs (AMD EPYC, Intel Xeon).", "LDA single point and bands in VASP, 2 runs (6 atoms): 113 to 282 s each on 8 vCPUs (AMD EPYC).", "LDA single points in VASP, 2 runs (6 atoms): 298 to 307 s each on 8 vCPUs (AMD EPYC).", "HSE06-D3(BJ) single point in VASP, 4 runs (6 atoms): 563 to 1,180 s each on 32 vCPUs (AMD EPYC).", "r²SCAN+rVV10 single points with spin in VASP, 2 runs (6 atoms): 520 to 558 s each on 8 vCPUs (AMD EPYC).", "r²SCAN+rVV10 single points of the layers, together and alone, in VASP, 2 runs (6 atoms): 232 to 302 s each on 8 vCPUs (AMD EPYC).", "RPA single point on PBEsol's orbitals in VASP, 3 runs (6 atoms): 1,269 to 4,332 s each on 32 vCPUs (AMD EPYC)."]}